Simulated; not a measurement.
{"formula": "Na8I3Br4", "space_group": "C2/m", "property": "plasma frequency and Fermi velocity", "method": {"name": "r²SCAN+rVV10", "program": "The DFT code and BoltzTraP2 26.3.1", "known_error": "In our tests on 28 metals, its plasma frequencies missed the measured ones by 13% in the median and were mostly too high, most of all in the magnets Fe and FeSn, at 1.7 and 2.6 times the measured."}, "notes": ["BoltzTraP2 interpolated the bands from 366 irreducible k-points. The sums over the Fermi surface are at 300 K, without spin–orbit coupling. The plasma frequency is Drude's, unscreened. All electrons are taken to have one mean free path λ, which isn't calculated. Correlations that make electrons heavier are left out.", "These are the figures of the magnetic order that is given, and can change much with that order.", "The remaining notes are on the crystal's structure and ground state.", "Without a U, r²SCAN+rVV10 can turn an insulating oxide or halide with moments into a metal.", "r²SCAN+rVV10 can give a metal moments that are too large, or that the real one lacks, and can choose the wrong order."], "caution": "Some of these results are doubtful; see the notes after them.", "values": {"plasma_frequency_eV": 0.65, "rms_fermi_velocity_1e5_m_per_s": 2.58, "resistivity_times_mean_free_path_1e-16_ohm_m2": 338, "lowest_plasma_frequency_eV": 0.53, "highest_plasma_frequency_eV": 0.76, "resistivity_times_mean_free_path_along_best_axis_1e-16_ohm_m2": 245, "resistivity_times_mean_free_path_along_worst_axis_1e-16_ohm_m2": 562, "spin_polarisation_of_current_percent": -17}, "structure": {"cell": {"a": 12.231, "b": 12.257, "c": 8.643, "beta": 134.83}, "sites": [["Na", "4g", 0, 0.257, 0], ["Na", "4h", 0, 0.2507, 0.5], ["Na", "4i", 0.2563, 0, 0.0001], ["Na", "4i", 0.2579, 0, 0.5139], ["I", "2a", 0, 0, 0], ["I", "4f", 0.25, 0.25, 0.5], ["Br", "2b", 0, 0.5, 0], ["Br", "2d", 0, 0.5, 0.5], ["Br", "4e", 0.25, 0.25, 0]], "relaxed_in": "r²SCAN+rVV10", "starting_structure": "a calculated one from the Alexandria database"}, "ground_state": {"method": "r²SCAN+rVV10", "program": "dft", "energy_above_hull_meV_per_atom": 75, "magnetic_order": "ferromagnetic", "kind_of_order_is_decided_in_this_method": false}, "notes_on_the_results": {"notes": ["The plasma frequency is 0.76 eV at 7° from a, 0.63 along b and 0.53 at 7° from the normal to the ab plane, with a root mean square of 0.65.", "The resistivity times λ is 245 × 10⁻¹⁶ Ω m² at 6° from a, 333 along b and 562 at 6° from the normal to the ab plane, with a harmonic mean of 338.", "The mean plasma frequency is 0.42 eV for the majority spin and 0.49 eV for the minority spin, which add in squares. In these sums the two spins have 0.05 and 0.02 states per eV and atom, with root-mean-square velocities of 1.94 and 3.90 × 10⁵ m/s. With one relaxation time, the current's spin polarisation is 17%, in favour of the minority spin.", "In this method it has few carriers, whose number rests on a slight overlap of the bands, so these figures are only rough.", "The remaining notes are on the crystal's structure and ground state.", "The magnetic order is undecided, since no order with opposed spins was tried."]}, "run_times": {"this_property": ["r²SCAN+rVV10 single point with band energies, 5 runs (15 atoms, 192 k-points, spin-polarised): from 38 s (bands at 56 k-points) to 1.9 min (bands at 320 k-points) on 16 vCPUs (Intel Xeon), summing to 6.8 min.", "BoltzTraP2, band interpolation and Boltzmann transport, 3 runs (15 atoms, 2 bands): from 1 s (150 irreducible k-points) to 2 s (366 irreducible k-points) on 4 vCPUs (Intel Xeon), summing to 5 s.", "Together these used 1.8 vCPU-hours."]}}